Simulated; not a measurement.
{"pair": "Sr–Lu", "atomic_numbers": [38, 71], "series": ["Short-range repulsion between Sr and another atom", "Short-range repulsion between Lu and another atom"], "about": "The energy of two neutral atoms as they're pushed together, over that of the separate atoms in the same method. It sets how an ion scatters and slows in plasma etching, sputtering and implantation. Each value is that of the lowest electronic state found with the nuclei at rest. A real collision can be too fast to stay in that state, and can eject electrons, and in a solid the neighbours change the last few eV.", "method": "All-electron calculations in PySCF, spin-unrestricted, with scalar relativity (spin-free X2C), Gaussian nuclei, density fitting and no spin–orbit coupling. The basis is Dyall's uncontracted all-electron triple-zeta one, to which we added even-tempered diffuse functions, and d and f functions in its gaps. It has no counterpoise correction. Of the functionals, r²SCAN is the main one, and only ωB97M-V has a term for dispersion.", "search": "At each distance r²SCAN searched the spins and the numbers of filled σ, π, δ and φ orbitals, in the like double-zeta basis, with real orbitals and the symmetry C2v. It moved one electron at a time, tried the neighbouring distances' configurations and orbitals, and tried opposite spins on the two atoms. The other methods ranked up to twelve of its configurations within 2 eV of its lowest, in that basis. Its own lowest few and each of theirs were then run in the triple-zeta basis, where each method gives its lowest. They all start from r²SCAN's orbitals, so they can miss a state that it puts higher or lacks, as where Hartree–Fock would part the two spins further, or slide into another of the same symmetry. No solution's stability was tested, so one may be a saddle point, and too high. For each free atom, up to eight within 2 eV were run in every method. A d-block atom was also run from every high-spin filling of its s and d orbitals, and of their hybrids. Under about 100 eV, Hartree–Fock then made a like search of its own for the pair, and gives the lower of its two results. MP2 and CCSD(T) weren't run on that search's states.", "correlated_methods": "CCSD(T) is unrestricted MP2 in the triple-zeta basis, plus the difference between CCSD(T) and MP2 in the double-zeta one, without its highest empty orbitals. For the pair it's the lowest over the configurations that are lowest in r²SCAN, ωB97M-V or MP2. A run with an amplitude over 0.6 has broken down, and isn't counted, for the pair or for an atom. CCSD(T) also needs the same Hartree–Fock determinant in both bases. So under 100 eV it isn't given where a jump in the difference between their MP2 correlation energies suggests otherwise, as at about 0.2% of points. MP2 and CCSD(T) correlate the outer 35 of the 109 electrons, and are given only at distances where a gap still lies between those and the rest. In MP2 tests of four heavy pairs that freeze shallow shells, that raised the repulsion by up to 4% at 20 to 110 eV, and by up to 16% at a few eV.", "formulas": "ZBL, Kr–C and Molière aren't calculations of this pair. They're the general screened Coulomb formulas that simulators of sputtering and implantation use, with the last two on Firsov's screening length, as in SDTrimSP's manual (Mutzke et al., report IPP 2019-02).", "numerical_checks": "A sample of 89 pairs was searched again, about twice as widely. Atoms with open d shells are the hardest to search, and there is one such atom in 39 of those pairs, and two in 14. Of the sample's 1845 distances, the second search was over 0.05 eV lower at 5 (at worst by 0.08 eV, for Mg–La at 2.2 Å, or 4% of its energy of 2.11 eV), and the first at 4 (at worst by 0.12 eV, for Br–Zr at 2 Å, or 7.1% of its energy of -1.67 eV). At 24 test geometries of 12 pairs, a much finer grid, exact integrals on the same density, and dropping fewer nearly dependent functions each moved r²SCAN's repulsion by at most 0.004 eV, and at most 0.7%.", "lab_check": "This sort of pair hasn't been checked against measurements, which we have only for pairs of noble gases. Pairs of noble gases missed our check against 26 curves of 14 pairs, which were fitted to the scattering of fast beams between 1954 and 1974, and mostly come from one review (Leonas, Sov. Phys. Usp. 15, 266 (1973)). At the middles of those curves, from 0.4 to 78 eV, r²SCAN's closest approach is off by a mean 5.4% (the mark was 5%, the signed mean is +3.7% and the worst 13%), CCSD(T)'s by 5.4% and the ZBL formula's by 9.7%. In its changes between pairs, of a mean 0.61 Å, r²SCAN is off by 21% (the mark was a third), with the right sign in 219 of the 222 over 0.1 Å.", "doubts": ["Some of these results are doubtful; see the notes after them."], "free_atoms_in_r²SCAN": {"Sr": {"spin": 0, "highest_filled_level_eV": -3.58}, "Lu": {"spin": 1, "highest_filled_level_eV": -2.62}}, "energies_eV": [{"distance_Å": 0.35, "r²SCAN": 9165.6, "LDA": 9147.6, "PBE0": 9160.3, "ωB97M-V": 9166.0, "Hartree–Fock": 9164.3, "ZBL": 10144.6, "Kr–C": 9211.4, "Molière": 10480.0}, {"distance_Å": 0.4, "r²SCAN": 6264.1, "LDA": 6249.6, "PBE0": 6260.9, "ωB97M-V": 6265.9, "Hartree–Fock": 6265.9, "ZBL": 6984.8, "Kr–C": 6288.0, "Molière": 7483.1}, {"distance_Å": 0.45, "r²SCAN": 4416.5, "LDA": 4404.9, "PBE0": 4414.6, "ωB97M-V": 4419.0, "Hartree–Fock": 4419.8, "MP2": 4422.3, "CCSD(T)": 4422.5, "ZBL": 4945.5, "Kr–C": 4408.5, "Molière": 5456.5}, {"distance_Å": 0.5, "r²SCAN": 3165.5, "LDA": 3155.7, "PBE0": 3164.5, "ωB97M-V": 3168.2, "Hartree–Fock": 3170.1, "MP2": 3170.9, "CCSD(T)": 3171.5, "ZBL": 3581.6, "Kr–C": 3159.9, "Molière": 4040.5}, {"distance_Å": 0.6, "r²SCAN": 1653.4, "LDA": 1646.8, "PBE0": 1653.0, "ωB97M-V": 1655.6, "Hartree–Fock": 1654.8, "MP2": 1653.6, "CCSD(T)": 1654.9, "ZBL": 1980.0, "Kr–C": 1711.1, "Molière": 2289.3}, {"distance_Å": 0.7, "r²SCAN": 929.1, "LDA": 924.1, "PBE0": 929.3, "ωB97M-V": 931.3, "Hartree–Fock": 931.3, "MP2": 928.3, "CCSD(T)": 930.1, "ZBL": 1153.8, "Kr–C": 977.1, "Molière": 1337.3}, {"distance_Å": 0.8, "r²SCAN": 557.3, "LDA": 552.9, "PBE0": 557.6, "ωB97M-V": 559.5, "Hartree–Fock": 561.4, "MP2": 556.5, "CCSD(T)": 558.7, "ZBL": 699.3, "Kr–C": 579.7, "Molière": 798.1}, {"distance_Å": 0.9, "r²SCAN": 346.1, "LDA": 342.4, "PBE0": 346.7, "ωB97M-V": 348.4, "Hartree–Fock": 352.2, "MP2": 345.3, "CCSD(T)": 348.0, "ZBL": 437.2, "Kr–C": 353.6, "Molière": 483.9}, {"distance_Å": 1.0, "r²SCAN": 219.7, "LDA": 216.5, "PBE0": 220.6, "ωB97M-V": 222.3, "Hartree–Fock": 227.3, "MP2": 218.3, "CCSD(T)": 221.7, "ZBL": 280.6, "Kr–C": 220.1, "Molière": 297.1}, {"distance_Å": 1.1, "r²SCAN": 142.5, "LDA": 139.9, "PBE0": 143.6, "ωB97M-V": 145.0, "Hartree–Fock": 150.4, "MP2": 141.2, "CCSD(T)": 144.7, "ZBL": 184.3, "Kr–C": 139.1, "Molière": 184.3}, {"distance_Å": 1.2, "r²SCAN": 93.96, "LDA": 91.82, "PBE0": 95.12, "ωB97M-V": 96.33, "Hartree–Fock": 101.3, "MP2": 92.94, "CCSD(T)": 96.15, "ZBL": 123.5, "Kr–C": 88.96, "Molière": 115.3}, {"distance_Å": 1.3, "r²SCAN": 63.18, "LDA": 61.33, "PBE0": 64.18, "ωB97M-V": 65.25, "Hartree–Fock": 69.8, "MP2": 62.62, "CCSD(T)": 65.38, "ZBL": 84.31, "Kr–C": 57.4, "Molière": 72.59}, {"distance_Å": 1.4, "r²SCAN": 43.09, "LDA": 41.49, "PBE0": 44.03, "ωB97M-V": 45.04, "Hartree–Fock": 49.23, "MP2": 42.8, "CCSD(T)": 45.21, "ZBL": 58.55, "Kr–C": 37.31, "Molière": 45.99}, {"distance_Å": 1.5, "r²SCAN": 29.58, "LDA": 28.29, "PBE0": 30.5, "ωB97M-V": 31.53, "Hartree–Fock": 35.21, "MP2": 29.6, "CCSD(T)": 31.69, "ZBL": 41.28, "Kr–C": 24.4, "Molière": 29.28}, {"distance_Å": 1.6, "r²SCAN": 20.42, "LDA": 19.33, "PBE0": 21.27, "ωB97M-V": 22.27, "Hartree–Fock": 25.49, "MP2": 20.63, "CCSD(T)": 22.38, "ZBL": 29.52, "Kr–C": 16.03, "Molière": 18.73}, {"distance_Å": 1.8, "r²SCAN": 9.983, "LDA": 9.227, "PBE0": 10.7, "ωB97M-V": 11.58, "Hartree–Fock": 13.68, "MP2": 10.62, "CCSD(T)": 11.61, "ZBL": 15.64, "Kr–C": 7.01, "Molière": 7.749}, {"distance_Å": 2.0, "r²SCAN": 5.133, "LDA": 4.587, "PBE0": 5.61, "ωB97M-V": 6.215, "Hartree–Fock": 7.626, "MP2": 5.768, "CCSD(T)": 6.288, "ZBL": 8.613, "Kr–C": 3.105, "Molière": 3.246}, {"distance_Å": 2.2, "r²SCAN": 2.561, "LDA": 2.206, "PBE0": 3.001, "ωB97M-V": 3.564, "Hartree–Fock": 4.314, "MP2": 3.713, "CCSD(T)": 3.629, "ZBL": 4.887, "Kr–C": 1.389, "Molière": 1.374}, {"distance_Å": 2.4, "r²SCAN": 1.171, "LDA": 0.986, "PBE0": 1.588, "ωB97M-V": 2.1, "Hartree–Fock": 2.379, "MP2": 2.345, "CCSD(T)": 2.093, "ZBL": 2.836, "Kr–C": 0.627, "Molière": 0.586}, {"distance_Å": 2.6, "r²SCAN": 0.341, "LDA": 0.246, "PBE0": 0.699, "ωB97M-V": 1.225, "Hartree–Fock": 1.175, "MP2": 1.492, "CCSD(T)": 1.151, "ZBL": 1.673, "Kr–C": 0.285, "Molière": 0.252}, {"distance_Å": 2.8, "r²SCAN": -0.148, "LDA": -0.205, "PBE0": 0.159, "ωB97M-V": 0.728, "Hartree–Fock": 0.412, "MP2": 0.988, "CCSD(T)": 0.583, "ZBL": 0.999, "Kr–C": 0.13, "Molière": 0.109}, {"distance_Å": 3.0, "r²SCAN": -0.388, "LDA": -0.409, "PBE0": -0.113, "ωB97M-V": 0.491, "Hartree–Fock": -0.035, "MP2": 0.749, "CCSD(T)": 0.289, "ZBL": 0.603, "Kr–C": 0.06, "Molière": 0.047}], "closest_approach": {"about": "The turning point of a head-on collision with that energy in the centre-of-mass frame, by interpolating each method's energies.", "values": [{"energy_eV": 1, "distance_Å": {"r²SCAN": 2.434, "LDA": 2.397, "PBE0": 2.521, "ωB97M-V": 2.675, "Hartree–Fock": 2.639, "MP2": 2.793, "CCSD(T)": 2.643, "ZBL": 2.8, "Kr–C": 2.282, "Molière": 2.274}, "formulas'_errors_in_%_of_r²SCAN's_distance": {"ZBL": 15.0, "Kr–C": -6.2, "Molière": -6.5}, "of_the_methods_but_Hartree–Fock": {"spread_in_%_of_r²SCAN's_distance": 16.3, "against_ZBL": "all stop the atoms closer together"}}, {"energy_eV": 3, "distance_Å": {"r²SCAN": 2.156, "LDA": 2.117, "PBE0": 2.2, "ωB97M-V": 2.265, "Hartree–Fock": 2.325, "MP2": 2.293, "CCSD(T)": 2.27, "ZBL": 2.379, "Kr–C": 2.008, "Molière": 2.018}, "formulas'_errors_in_%_of_r²SCAN's_distance": {"ZBL": 10.4, "Kr–C": -6.8, "Molière": -6.4}, "of_the_methods_but_Hartree–Fock": {"spread_in_%_of_r²SCAN's_distance": 8.2, "against_ZBL": "all stop the atoms closer together"}}, {"energy_eV": 10, "distance_Å": {"r²SCAN": 1.799, "LDA": 1.778, "PBE0": 1.82, "ωB97M-V": 1.846, "Hartree–Fock": 1.906, "MP2": 1.819, "CCSD(T)": 1.847, "ZBL": 1.949, "Kr–C": 1.714, "Molière": 1.742}, "formulas'_errors_in_%_of_r²SCAN's_distance": {"ZBL": 8.3, "Kr–C": -4.8, "Molière": -3.2}, "of_the_methods_but_Hartree–Fock": {"spread_in_%_of_r²SCAN's_distance": 3.9, "against_ZBL": "all stop the atoms closer together"}}, {"energy_eV": 30, "distance_Å": {"r²SCAN": 1.496, "LDA": 1.485, "PBE0": 1.505, "ωB97M-V": 1.514, "Hartree–Fock": 1.549, "MP2": 1.496, "CCSD(T)": 1.516, "ZBL": 1.595, "Kr–C": 1.451, "Molière": 1.495}, "formulas'_errors_in_%_of_r²SCAN's_distance": {"ZBL": 6.6, "Kr–C": -3.0, "Molière": -0.1}, "of_the_methods_but_Hartree–Fock": {"spread_in_%_of_r²SCAN's_distance": 2.1, "against_ZBL": "all stop the atoms closer together"}}, {"energy_eV": 100, "distance_Å": {"r²SCAN": 1.185, "LDA": 1.179, "PBE0": 1.188, "ωB97M-V": 1.191, "Hartree–Fock": 1.203, "MP2": 1.182, "CCSD(T)": 1.19, "ZBL": 1.255, "Kr–C": 1.174, "Molière": 1.231}, "formulas'_errors_in_%_of_r²SCAN's_distance": {"ZBL": 5.9, "Kr–C": -0.9, "Molière": 3.9}, "of_the_methods_but_Hartree–Fock": {"spread_in_%_of_r²SCAN's_distance": 1.0, "against_ZBL": "all stop the atoms closer together"}}, {"energy_eV": 300, "distance_Å": {"r²SCAN": 0.931, "LDA": 0.928, "PBE0": 0.931, "ωB97M-V": 0.933, "Hartree–Fock": 0.936, "MP2": 0.93, "CCSD(T)": 0.932, "ZBL": 0.985, "Kr–C": 0.934, "Molière": 0.998}, "formulas'_errors_in_%_of_r²SCAN's_distance": {"ZBL": 5.8, "Kr–C": 0.4, "Molière": 7.2}, "of_the_methods_but_Hartree–Fock": {"spread_in_%_of_r²SCAN's_distance": 0.5, "against_ZBL": "all stop the atoms closer together"}}, {"energy_eV": 1000, "distance_Å": {"r²SCAN": 0.687, "LDA": 0.686, "PBE0": 0.687, "ωB97M-V": 0.687, "Hartree–Fock": 0.687, "MP2": 0.686, "CCSD(T)": 0.687, "ZBL": 0.728, "Kr–C": 0.696, "Molière": 0.756}, "formulas'_errors_in_%_of_r²SCAN's_distance": {"ZBL": 6.0, "Kr–C": 1.3, "Molière": 10.1}, "of_the_methods_but_Hartree–Fock": {"spread_in_%_of_r²SCAN's_distance": 0.2, "against_ZBL": "all stop the atoms closer together"}}, {"energy_eV": 3000, "distance_Å": {"r²SCAN": 0.508, "LDA": 0.508, "PBE0": 0.508, "ωB97M-V": 0.508, "Hartree–Fock": 0.508, "MP2": 0.508, "CCSD(T)": 0.508, "ZBL": 0.529, "Kr–C": 0.508, "Molière": 0.552}, "formulas'_errors_in_%_of_r²SCAN's_distance": {"ZBL": 4.1, "Kr–C": 0.0, "Molière": 8.6}, "of_the_methods_but_Hartree–Fock": {"spread_in_%_of_r²SCAN's_distance": 0.1, "against_ZBL": "all stop the atoms closer together"}}]}, "momentum_transfer_cross_section": {"about": "The classical scattering integral of 1 − cos θ over the impact area, at that energy in the centre-of-mass frame, by our own quadrature. A calculated curve counts only where it's positive, so the pair's attraction is left out. The nuclear stopping is the energy that the moving atom loses to one at rest, integrated over the impact area, and so is that area times half its loss in a head-on collision. It's for the elements' mean masses, and leaves out electronic stopping.", "values": [{"energy_eV": 100, "area_Å²": {"r²SCAN": 5.08, "LDA": 5.03, "PBE0": 5.11, "ωB97M-V": 5.14, "Hartree–Fock": 5.3, "CCSD(T)": 5.14, "ZBL": 5.7, "Kr–C": 4.92, "Molière": 5.34}, "formulas'_errors_in_%_of_r²SCAN's_area": {"ZBL": 12.1, "Kr–C": -3.3, "Molière": 5.0}, "nuclear_stopping": {"Sr on Lu": {"energy_in_the_laboratory_eV": 150, "eV_Å²": {"r²SCAN": 339.0, "ZBL": 380.0}}, "Lu on Sr": {"energy_in_the_laboratory_eV": 300, "eV_Å²": {"r²SCAN": 677.0, "ZBL": 760.0}}}}, {"energy_eV": 300, "area_Å²": {"r²SCAN": 3.2, "LDA": 3.18, "PBE0": 3.21, "ωB97M-V": 3.22, "Hartree–Fock": 3.26, "CCSD(T)": 3.21, "ZBL": 3.58, "Kr–C": 3.2, "Molière": 3.6}, "formulas'_errors_in_%_of_r²SCAN's_area": {"ZBL": 11.6, "Kr–C": -0.1, "Molière": 12.4}, "nuclear_stopping": {"Sr on Lu": {"energy_in_the_laboratory_eV": 450, "eV_Å²": {"r²SCAN": 641.0, "ZBL": 716.0}}, "Lu on Sr": {"energy_in_the_laboratory_eV": 899, "eV_Å²": {"r²SCAN": 1280.0, "ZBL": 1430.0}}}}, {"energy_eV": 1000, "area_Å²": {"r²SCAN": 1.8, "LDA": 1.79, "PBE0": 1.8, "ωB97M-V": 1.8, "Hartree–Fock": 1.8, "CCSD(T)": 1.8, "ZBL": 2.02, "Kr–C": 1.84, "Molière": 2.15}, "formulas'_errors_in_%_of_r²SCAN's_area": {"ZBL": 12.2, "Kr–C": 2.3, "Molière": 19.6}, "nuclear_stopping": {"Sr on Lu": {"energy_in_the_laboratory_eV": 1501, "eV_Å²": {"r²SCAN": 1200.0, "ZBL": 1350.0}}, "Lu on Sr": {"energy_in_the_laboratory_eV": 2997, "eV_Å²": {"r²SCAN": 2400.0, "ZBL": 2690.0}}}}, {"energy_eV": 3000, "area_Å²": {"r²SCAN": 1.0, "LDA": 0.998, "PBE0": 1.0, "ωB97M-V": 1.0, "Hartree–Fock": 1.0, "CCSD(T)": 1.0, "ZBL": 1.11, "Kr–C": 1.02, "Molière": 1.21}, "formulas'_errors_in_%_of_r²SCAN's_area": {"ZBL": 10.5, "Kr–C": 1.7, "Molière": 20.7}, "nuclear_stopping": {"Sr on Lu": {"energy_in_the_laboratory_eV": 4502, "eV_Å²": {"r²SCAN": 2000.0, "ZBL": 2210.0}}, "Lu on Sr": {"energy_in_the_laboratory_eV": 8991, "eV_Å²": {"r²SCAN": 4000.0, "ZBL": 4420.0}}}}]}, "electronic_states": {"about": "In r²SCAN. The screening is the energy as a share of the bare nuclei's repulsion. The spin is the excess of electrons with one spin over those with the other, or 2S. Where S² is well over S(S + 1), the determinant mixes several spin states, and its spin needn't be the true ground state's. Other methods' spins are given where their lowest configuration's differs. A dipole is positive if the second atom's end is. The next configuration's energy is over the lowest's, and is given only where one that was run lies within 1 eV. It has to differ in its numbers of σ, π, δ or φ electrons, or of doubly filled orbitals.", "values": [{"distance_Å": 0.35, "screening": 0.0826, "electrons": "40 σ, 45 π, 20 δ, 4 φ", "spin": 1, "S²": 0.76, "highest_filled_level_eV": -2.67, "dipole_D": -2.02, "next_configuration_eV": 0.82, "starts_tried": 14}, {"distance_Å": 0.4, "screening": 0.0645, "electrons": "40 σ, 45 π, 20 δ, 4 φ", "spin": 1, "S²": 0.76, "highest_filled_level_eV": -3.29, "dipole_D": 0.0, "spin_in_other_methods": {"Hartree–Fock": 3}, "next_configuration_eV": 0.63, "starts_tried": 14}, {"distance_Å": 0.45, "screening": 0.0512, "electrons": "39 σ, 46 π, 20 δ, 4 φ", "spin": 3, "S²": 3.75, "highest_filled_level_eV": -4.05, "dipole_D": 1.39, "next_configuration_eV": 0.53, "starts_tried": 13}, {"distance_Å": 0.5, "screening": 0.0407, "electrons": "39 σ, 46 π, 20 δ, 4 φ", "spin": 3, "S²": 3.75, "highest_filled_level_eV": -4.0, "dipole_D": 0.15, "spin_in_other_methods": {"LDA": 1, "ωB97M-V": 1, "CCSD(T)": 1}, "next_configuration_eV": 0.24, "starts_tried": 14}, {"distance_Å": 0.6, "screening": 0.0255, "electrons": "39 σ, 46 π, 20 δ, 4 φ", "spin": 3, "S²": 3.75, "highest_filled_level_eV": -4.1, "dipole_D": -1.29, "spin_in_other_methods": {"LDA": 1, "ωB97M-V": 1, "CCSD(T)": 1}, "next_configuration_eV": 0.19, "starts_tried": 14}, {"distance_Å": 0.7, "screening": 0.0167, "electrons": "39 σ, 46 π, 20 δ, 4 φ", "spin": 3, "S²": 3.76, "highest_filled_level_eV": -4.17, "dipole_D": -1.52, "spin_in_other_methods": {"LDA": 1, "MP2": 1, "CCSD(T)": 1}, "next_configuration_eV": 0.14, "starts_tried": 14}, {"distance_Å": 0.8, "screening": 0.0115, "electrons": "40 σ, 45 π, 20 δ, 4 φ", "spin": 1, "S²": 0.76, "highest_filled_level_eV": -3.6, "dipole_D": -2.3, "spin_in_other_methods": {"Hartree–Fock": 3}, "next_configuration_eV": 0.47, "starts_tried": 12}, {"distance_Å": 0.9, "screening": 0.00802, "electrons": "40 σ, 45 π, 20 δ, 4 φ", "spin": 1, "S²": 0.76, "highest_filled_level_eV": -3.41, "dipole_D": -1.63, "spin_in_other_methods": {"Hartree–Fock": 3}, "next_configuration_eV": 0.38, "starts_tried": 15}, {"distance_Å": 1.0, "screening": 0.00565, "electrons": "41 σ, 44 π, 20 δ, 4 φ", "spin": 1, "S²": 0.75, "highest_filled_level_eV": -4.05, "dipole_D": -0.88, "next_configuration_eV": 0.85, "starts_tried": 16}, {"distance_Å": 1.1, "screening": 0.00403, "electrons": "42 σ, 44 π, 19 δ, 4 φ", "spin": 1, "S²": 0.75, "highest_filled_level_eV": -4.04, "dipole_D": -0.23, "spin_in_other_methods": {"Hartree–Fock": 5}, "next_configuration_eV": 0.61, "starts_tried": 16}, {"distance_Å": 1.2, "screening": 0.0029, "electrons": "42 σ, 44 π, 19 δ, 4 φ", "spin": 1, "S²": 0.75, "highest_filled_level_eV": -3.03, "dipole_D": -0.27, "spin_in_other_methods": {"Hartree–Fock": 3}, "next_configuration_eV": 0.3, "starts_tried": 18}, {"distance_Å": 1.3, "screening": 0.00211, "electrons": "42 σ, 45 π, 18 δ, 4 φ", "spin": 3, "S²": 3.76, "highest_filled_level_eV": -3.17, "dipole_D": -0.59, "next_configuration_eV": 0.27, "starts_tried": 19}, {"distance_Å": 1.4, "screening": 0.00155, "electrons": "42 σ, 45 π, 18 δ, 4 φ", "spin": 3, "S²": 3.76, "highest_filled_level_eV": -3.09, "dipole_D": -0.79, "next_configuration_eV": 0.11, "starts_tried": 19}, {"distance_Å": 1.5, "screening": 0.00114, "electrons": "42 σ, 46 π, 17 δ, 4 φ", "spin": 3, "S²": 3.77, "highest_filled_level_eV": -3.02, "dipole_D": -1.02, "next_configuration_eV": 0.26, "starts_tried": 22}, {"distance_Å": 1.6, "screening": 0.000841, "electrons": "42 σ, 46 π, 17 δ, 4 φ", "spin": 3, "S²": 3.77, "highest_filled_level_eV": -2.84, "dipole_D": -1.25, "next_configuration_eV": 0.55, "starts_tried": 20}, {"distance_Å": 1.8, "screening": 0.000463, "electrons": "42 σ, 46 π, 17 δ, 4 φ", "spin": 3, "S²": 3.77, "highest_filled_level_eV": -2.32, "dipole_D": -1.88, "next_configuration_eV": 0.47, "starts_tried": 19}, {"distance_Å": 2.0, "screening": 0.000264, "electrons": "42 σ, 46 π, 17 δ, 4 φ", "spin": 3, "S²": 3.78, "highest_filled_level_eV": -2.11, "dipole_D": -3.02, "next_configuration_eV": 0.0, "starts_tried": 19}, {"distance_Å": 2.2, "screening": 0.000145, "electrons": "43 σ, 46 π, 16 δ, 4 φ", "spin": 3, "S²": 3.82, "highest_filled_level_eV": -2.56, "dipole_D": -5.8, "spin_in_other_methods": {"Hartree–Fock": 1}, "next_configuration_eV": 0.28, "starts_tried": 18}, {"distance_Å": 2.4, "screening": 7.23e-05, "electrons": "43 σ, 46 π, 16 δ, 4 φ", "spin": 3, "S²": 3.86, "highest_filled_level_eV": -2.88, "dipole_D": -2.94, "spin_in_other_methods": {"Hartree–Fock": 1}, "next_configuration_eV": 0.48, "starts_tried": 17}, {"distance_Å": 2.6, "screening": 2.28e-05, "electrons": "43 σ, 46 π, 16 δ, 4 φ", "spin": 3, "S²": 3.85, "highest_filled_level_eV": -2.96, "dipole_D": -1.63, "spin_in_other_methods": {"Hartree–Fock": 1}, "next_configuration_eV": 0.73, "starts_tried": 18}, {"distance_Å": 2.8, "screening": -1.07e-05, "electrons": "43 σ, 46 π, 16 δ, 4 φ", "spin": 3, "S²": 3.83, "highest_filled_level_eV": -3.01, "dipole_D": -1.26, "spin_in_other_methods": {"Hartree–Fock": 1}, "next_configuration_eV": 0.7, "starts_tried": 17}, {"distance_Å": 3.0, "screening": -2.99e-05, "electrons": "43 σ, 46 π, 16 δ, 4 φ", "spin": 3, "S²": 3.81, "highest_filled_level_eV": -3.09, "dipole_D": -1.35, "spin_in_other_methods": {"Hartree–Fock": 1}, "next_configuration_eV": 0.5, "starts_tried": 20}]}, "convergence_with_the_basis": [{"distance_Å": 0.5, "r²SCAN_eV": {"double_zeta": 3193.8, "triple_zeta": 3165.5, "quadruple_zeta": 3161.8}, "triple_over_quadruple_in_%": 0.1}, {"distance_Å": 0.9, "r²SCAN_eV": {"double_zeta": 349.6, "triple_zeta": 346.1, "quadruple_zeta": 344.3}, "triple_over_quadruple_in_%": 0.5}, {"distance_Å": 1.5, "r²SCAN_eV": {"double_zeta": 29.77, "triple_zeta": 29.58, "quadruple_zeta": 29.38}, "triple_over_quadruple_in_%": 0.7}, {"distance_Å": 2.2, "r²SCAN_eV": {"double_zeta": 2.578, "triple_zeta": 2.561, "quadruple_zeta": 2.547}, "triple_over_quadruple_in_%": 0.5}], "against_VASP": {"about": "How close VASP's PAW files can come. These are other runs than those above: r²SCAN without spin and with Fermi smearing of 0.3 eV, for the pair and its atoms, so that both codes treat spin and occupations alike. The values are free energies. VASP had its PBE-made files, a cubic box of 11 Å and the stated cutoff. Its error is against PySCF with all electrons, and includes those of its frozen cores, its overlapping spheres, its cutoff and its box, and that of PySCF's basis. The box's reached 3.5% in tests with Cs, at 3 eV. VASP's error is given as a percentage only where the all-electron repulsion is over 3 eV. A null is a run that didn't converge or finish, as VASP's may not where its spheres overlap far.", "values": [{"distance_Å": 1.1, "all_electrons_eV": 142.5, "VASP_eV": {"Sr_sv and Lu_3 at 400 eV": 133.0, "Sr_sv and Lu at 400 eV": 174.6, "Sr_sv_GW and Lu at 900 eV": 169.2}, "error_in_%": {"Sr_sv and Lu_3 at 400 eV": -6.7, "Sr_sv and Lu at 400 eV": 22.5, "Sr_sv_GW and Lu at 900 eV": 18.7}}, {"distance_Å": 1.2, "all_electrons_eV": 93.95, "VASP_eV": {"Sr_sv and Lu_3 at 400 eV": 98.99, "Sr_sv and Lu at 400 eV": 126.8, "Sr_sv_GW and Lu at 900 eV": 112.8}, "error_in_%": {"Sr_sv and Lu_3 at 400 eV": 5.4, "Sr_sv and Lu at 400 eV": 35.0, "Sr_sv_GW and Lu at 900 eV": 20.0}}, {"distance_Å": 1.3, "all_electrons_eV": 63.19, "VASP_eV": {"Sr_sv and Lu_3 at 400 eV": 73.21, "Sr_sv and Lu at 400 eV": 94.41, "Sr_sv_GW and Lu at 900 eV": 75.11}, "error_in_%": {"Sr_sv and Lu_3 at 400 eV": 15.9, "Sr_sv and Lu at 400 eV": 49.4, "Sr_sv_GW and Lu at 900 eV": 18.9}}, {"distance_Å": 1.4, "all_electrons_eV": 43.15, "VASP_eV": {"Sr_sv and Lu_3 at 400 eV": 52.88, "Sr_sv and Lu at 400 eV": 64.04, "Sr_sv_GW and Lu at 900 eV": 49.99}, "error_in_%": {"Sr_sv and Lu_3 at 400 eV": 22.6, "Sr_sv and Lu at 400 eV": 48.4, "Sr_sv_GW and Lu at 900 eV": 15.9}}, {"distance_Å": 1.5, "all_electrons_eV": 29.8, "VASP_eV": {"Sr_sv and Lu_3 at 400 eV": 37.24, "Sr_sv and Lu at 400 eV": 41.85, "Sr_sv_GW and Lu at 900 eV": 33.44}, "error_in_%": {"Sr_sv and Lu_3 at 400 eV": 25.0, "Sr_sv and Lu at 400 eV": 40.4, "Sr_sv_GW and Lu at 900 eV": 12.2}}, {"distance_Å": 1.6, "all_electrons_eV": 20.76, "VASP_eV": {"Sr_sv and Lu_3 at 400 eV": 25.7, "Sr_sv and Lu at 400 eV": 27.11, "Sr_sv_GW and Lu at 900 eV": 22.61}, "error_in_%": {"Sr_sv and Lu_3 at 400 eV": 23.8, "Sr_sv and Lu at 400 eV": 30.5, "Sr_sv_GW and Lu at 900 eV": 8.9}}, {"distance_Å": 1.8, "all_electrons_eV": 10.29, "VASP_eV": {"Sr_sv and Lu_3 at 400 eV": 11.84, "Sr_sv and Lu at 400 eV": 11.79, "Sr_sv_GW and Lu at 900 eV": 10.79}, "error_in_%": {"Sr_sv and Lu_3 at 400 eV": 15.1, "Sr_sv and Lu at 400 eV": 14.6, "Sr_sv_GW and Lu at 900 eV": 4.9}}, {"distance_Å": 2.0, "all_electrons_eV": 5.206, "VASP_eV": {"Sr_sv and Lu_3 at 400 eV": 5.504, "Sr_sv and Lu at 400 eV": 5.619, "Sr_sv_GW and Lu at 900 eV": 5.403}, "error_in_%": {"Sr_sv and Lu_3 at 400 eV": 5.7, "Sr_sv and Lu at 400 eV": 7.9, "Sr_sv_GW and Lu at 900 eV": 3.8}}, {"distance_Å": 2.2, "all_electrons_eV": 2.698, "VASP_eV": {"Sr_sv and Lu_3 at 400 eV": 2.738, "Sr_sv and Lu at 400 eV": 2.853, "Sr_sv_GW and Lu at 900 eV": 2.792}}, {"distance_Å": 2.4, "all_electrons_eV": 1.38, "VASP_eV": {"Sr_sv and Lu_3 at 400 eV": 1.404, "Sr_sv and Lu at 400 eV": 1.455, "Sr_sv_GW and Lu at 900 eV": 1.439}}]}, "notes_on_the_results": {"doubts": ["At 0.5, 2.2, 2.4, 2.6, 2.8, 3 Å a coupled-cluster amplitude is over 0.25, so one determinant describes the pair poorly, and MP2 and CCSD(T) are less sure there."]}, "run_times": ["a free atom's levels in PySCF, in r²SCAN and then Hartree–Fock, to choose its frozen core, 2 runs (1 atoms): 3 to 18 s each on 16 vCPUs (AMD EPYC).", "all-electron runs of a free atom in PySCF: a search of its configurations in r²SCAN, and then LDA, PBE0, ωB97M-V, Hartree–Fock, MP2 and CCSD(T), 2 runs (1 atoms): 34 to 193 s each on 16 vCPUs (AMD EPYC).", "all-electron runs of the pair at each distance in PySCF: a search of its configurations in r²SCAN, and then LDA, PBE0, ωB97M-V, Hartree–Fock, MP2 and CCSD(T) (2 atoms): 15,863 s on 32 vCPUs (AMD EPYC).", "a search of the pair's configurations, in all-electron Hartree–Fock in PySCF (2 atoms): 12,618 s on 32 vCPUs (Intel Xeon).", "all-electron runs of a free atom in PySCF, from each high-spin filling of its s and d orbitals: r²SCAN, LDA, PBE0, ωB97M-V, Hartree–Fock, MP2 and CCSD(T) (1 atoms): 280 s on 16 vCPUs (AMD EPYC).", "all-electron r²SCAN single points without spin in PySCF, of the pair and its atoms (2 atoms): 626 s on 16 vCPUs (AMD EPYC)."]}